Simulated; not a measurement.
{"formula": "MgZn3Se4", "space_group": "I-42m", "property": "band gap", "method": {"name": "HSE06, without phonons or spin–orbit coupling, but for the values that name the coupling", "program": "dft", "known_error": "In our tests on 150 semiconductors to which it gave 1 to 4 eV, HSE06 missed the measured gap by 0.3 eV on average, and was up to about 1 eV too narrow in ionic ones."}, "notes": ["The change that spin–orbit coupling makes to the gap is from HSE06 made self-consistent with it.", "In our tests on 16 gaps under 4 eV, HSE06 with the coupling was 0.2 eV narrower than measured on average, and it can be 1 eV narrower in an ionic crystal."], "values": {"band_gap_eV": 2.68, "gap_type": "direct", "valence_top_at": "Γ", "conduction_bottom_at": "Γ", "least_direct_gap_eV": 2.68, "band_gap_with_spin_orbit_eV": 2.54, "least_direct_gap_with_spin_orbit_eV": 2.54}, "structure": {"cell": {"a": 5.739, "c": 11.465}, "sites": [["Mg", "2a", 0, 0, 0], ["Zn", "2b", 0, 0, 0.5], ["Zn", "4d", 0, 0.5, 0.25], ["Se", "8i", 0.2422, 0.2422, 0.3718]], "relaxed_in": "r²SCAN", "starting_structure": "a calculated one from the Alexandria database"}, "ground_state": {"method": "r²SCAN", "program": "dft", "energy_above_hull_meV_per_atom": 11, "band_gap_eV": 2.18, "magnetic_order": "none"}, "run_times": {"this_property": ["HSE06 single point with band energies (8 atoms, 75 k-points, bands at 1 k-point): 76 s on 16 vCPUs (Intel Xeon).", "r²SCAN+SOC single point with band energies (8 atoms, 32 k-points, with a search for the band edges): 65 s on 16 vCPUs (AMD EPYC).", "HSE06+SOC single point (8 atoms, 75 k-points): 4.1 min on 16 vCPUs (AMD EPYC).", "Together these used 1.7 vCPU-hours."]}}